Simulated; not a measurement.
{"material": "amorphous Al₈₈Si₁₂ oxynitride with 50% N", "nominal_atomic_percent": {"Al": 39.15, "N": 27.76, "O": 27.76, "Si": 5.34}, "how_its_cells_were_made": "The learned potential PET-MAD-S 1.6 cooled 6 melts of about 100 atoms (starting temperature 3400 to 4200 K) at 75 to 93 K/ps, with its pressure corrected to DFT's, to 45% of their starting temperature, and then to 300 K in a few ps. VASP, in r²SCAN+rVV10 without spin, then relaxed each glass's atoms and volume at 0 K. Springs kept the hot anions from pairing. So fast a quench leaves more disorder than a real glass has, and the composition may really crystallise or unmix.", "cells": 6, "density": {"method": "The volume that VASP's r²SCAN+rVV10 gave after the learned potential's quench.", "known_error": "It was 4% from the measured density (root mean square) in 45 oxide glasses and dense films.", "g_per_cm3": 3.09}, "thermal_conductivity": {"method": "Calculated by the harmonic theory of Allen and Feldman, in r²SCAN+rVV10 without spin, by our plane-wave PAW DFT code. That relaxed each cell's atoms again at its volume, to 0.003 eV/Å, and found its force constants by perturbation theory, at 500 eV and Γ. They were interpolated to 4×4×4 wavevectors, with the long-ranged forces of the Born charges. A mode's diffusivity sums its couplings to the others by the heat flux, and we gave that sum's delta function a Gaussian's standard deviation of 1.6 to 1.7 meV, which is four spacings of the lower half of the modes. The modes have Bose–Einstein statistics, and the structure is frozen at every temperature. Anharmonicity, the long free paths of sound waves, any electrons' heat and a film's interfaces are left out.", "known_error": "It usually reads low, and it failed its check on films. For about 55 bulk oxide glasses at room temperature, it gave a median 0.8 of the measured value, and 0.65 to 1.1 for eight in ten. About a quarter of those were measured as diffusivities, which we multiplied by our own heat capacities. For 19 oxide and nitride films the median was 0.8 too, but that range was 0.5 to 1.6, and it predicted the changes between one laboratory's films no better than assuming none. In–Zn and In–Ga–Zn oxides read 0.45 to 0.75, and no oxide of Hf or Zr could be checked. Other temperatures are nearly unchecked, and the cold values can be much lower still, as Si₃N₄'s was at 100 K.", "numerical_tests": "In tests on three to fourteen oxide cells each, other k-points, a higher cutoff or HSE06 moved the value at 300 K by under 2%. Twice the atoms moved Al₂O₃'s by 2%, and SiO₂'s by −1 ± 8%. VASP's force constants, with our own sum, agreed within 3% in two cells.", "cautions": ["Some of these results are doubtful; see the notes after them."], "at_300_k_w_per_m_k": 1.5, "its_standard_error_over_the_cells": 0.03, "by_cell_at_300_k_w_per_m_k": {"1": 1.51, "2": 1.41, "3": 1.51, "4": 1.56, "5": 1.57, "6": 1.44}, "thermal_diffusivity_at_300_k_mm2_per_s": 0.639, "by_temperature_w_per_m_k": {"100 K": 0.55, "150 K": 0.894, "200 K": 1.16, "250 K": 1.36, "300 K": 1.5, "400 K": 1.69, "500 K": 1.8, "600 K": 1.86}, "notes_on_the_results": {"cautions": ["In cell 4, the Bragg reflections are near or over our limit for a glass, so there may be some crystalline order.", "In cells 1, 3, 4, 5 and 6, halving or doubling the Gaussian changes the value at 100 K by 13 to 19%."]}}, "minimum_thermal_conductivity": {"method": "Cahill and Pohl's formula, for comparison, with the speeds of sound from Voigt's averages of VASP's r²SCAN+rVV10 elastic constants. For those a learned potential proposed how the ions follow a strain.", "known_error": "For about 75 oxides and nitrides, the value at 300 K was a median 1.0 times the measured one, and 0.7 to 1.6 for eight in ten. Such cells' Young's moduli average about a fifth under the measured ones, so the speeds are probably a tenth low.", "longitudinal_and_transverse_speeds_km_per_s": [8.98, 5.13], "at_300_k_w_per_m_k": 1.5, "at_high_temperature_w_per_m_k": 2.2}, "thermodynamics": {"method": "Our harmonic sums over the same r²SCAN+rVV10 modes of our DFT code, at constant volume.", "known_error": "They weren't checked against measurements. They leave out anharmonicity, expansion, the glass transition and the configurational entropy.", "heat_capacity_j_per_g_k": {"100 K": 0.196, "150 K": 0.366, "200 K": 0.522, "250 K": 0.654, "300 K": 0.76, "400 K": 0.909, "500 K": 1.0, "600 K": 1.06}, "vibrational_entropy_at_300_k_j_per_k_and_mole_of_atoms": 12.0, "zero_point_energy_mev_per_atom": 95.4}, "vibrations": {"method": "Our sums over the same harmonic r²SCAN+rVV10 modes and Allen–Feldman diffusivities of our DFT code, with the cells pooled. A participation ratio is 1 where all atoms share a mode's energy equally.", "known_error": "They weren't checked against measurements. In four cells of various glasses, VASP's wavenumbers agreed within about 5 cm⁻¹ (root mean square). So small a cell describes the lowest band poorly, and overstates a localised mode's participation ratio.", "columns": ["per cent of the modes", "their mean diffusivity in mm²/s", "per cent of the conductivity at 300 K", "their mean participation ratio at Γ", "per cent of the infrared intensity at Γ, by the Born charges of every cell"], "by_wavenumber_per_cm": {"0 to 100": [1.2, 2.33, 7.3, 0.19, 0.2], "100 to 200": [8.8, 0.908, 19.1, 0.46, 1.5], "200 to 300": [14.3, 0.752, 24.1, 0.47, 3.2], "300 to 400": [14.2, 0.716, 20.4, 0.47, 5.7], "400 to 500": [11.7, 0.597, 12.1, 0.48, 7.7], "500 to 600": [12.4, 0.424, 7.7, 0.42, 14.9], "600 to 700": [11.7, 0.303, 4.2, 0.35, 23.4], "700 to 800": [10.7, 0.268, 2.7, 0.29, 23.2], "800 to 900": [8.0, 0.261, 1.5, 0.22, 11.0], "900 to 1000": [5.0, 0.243, 0.7, 0.13, 6.0], "1000 to 1100": [1.9, 0.139, 0.1, 0.05, 2.9], "1100 to 1200": [0.2, 0.048, 0.0, 0.02, 0.4]}}, "dielectric_response": {"method": "Perturbation theory in r²SCAN+rVV10 by our DFT code, on a shifted 2×2×2 mesh, with the ions' part from the harmonic modes at Γ. One soft mode can dominate that part in a cell, so these are medians over every cell.", "known_error": "These weren't themselves checked against measurements. In 356 oxide cells both constants were a median 2% above those of a method in VASP, whose static constant erred by about 25% against measured oxides. That one was 1.6 to 1.8 times too high for five of nine films with much La or Zr, and only 0.4 to 0.6 of the four highest measured constants, those of Nb₂O₅, SrTa₂O₆, LaLuO₃ and a bismuth borate.", "electronic_dielectric_constant": 3.52, "static_dielectric_constant": 9.13, "mean_born_charges_e": {"Al": 2.69, "N": -2.34, "O": -2.03, "Si": 3.0}}, "run_times": ["r²SCAN+rVV10 relaxation, perturbation theory with a field and Allen–Feldman sums in our DFT code, 6 runs (99 to 101 atoms): 253 to 382 s each on 16 vCPUs (AMD EPYC)."]}